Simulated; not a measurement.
{"formula": "Mg2TeS", "space_group": "I-42d", "property": "surface energy and band edges", "of": {"face": "(1 0 1)", "terminations": ["half a plane of Te, with Mg at 0.67 Å beneath it as cut", "half a plane of Te, with Mg at 0.91 Å beneath it as cut"]}, "method": {"name": "r²SCAN+rVV10 on a slab, with HSE06 for the band edges that are marked so", "program": "dft", "known_error": "In our tests on ten faces, ionisation energies were on average 0.4 eV off in HSE06 and 0.8 in r²SCAN, and up to 1.1 and 1.7 too low (MgO), and seven faces' affinities 0.3 and 0.4 eV off on average, and up to 0.9 and 1.2; the surface energy is untested."}, "notes": ["The band edges are the crystal's own, and leave out the face's states in the gap, which either side may hold.", "The cut leaves half of one plane on each side, and a face that ends in a whole plane can have very different values.", "The cut breaks 7.4 Mg–Te (2.77 Å) and 2.5 Mg–S (2.47 Å) bonds per nm², for the two new faces together.", "The slab's two sides differ, so its energy and stress are their means, and any pair of numbers is in the order of the terminations.", "The slab is bare and stoichiometric. A learned potential (PET-OMat) chose its cut and starting positions, from which r²SCAN+rVV10 relaxed it, with its middle held. A reconstruction may have been missed.", "The remaining notes are on the crystal's structure and ground state.", "The gap in r²SCAN+rVV10 is typically 20 to 30% too narrow, by our tests.", "With spin–orbit coupling a gap in r²SCAN+rVV10 is usually too narrow, so it needn't be nearer the real one than the gap without."], "caution": "Some of these results are doubtful; see the notes after them.", "values": {"mean_surface_energy_J_per_m2": 0.69, "ionisation_energy_eV": [6.43, 6.86], "electron_affinity_eV": [3.32, 3.74], "ionisation_energy_hse06_eV": [6.69, 7.12], "electron_affinity_hse06_eV": [3.28, 3.72], "filled_surface_states_above_valence_top_eV": 0.8, "mean_tensile_surface_stress_averaged_over_directions_N_per_m": 0.4, "outer_atoms_move_out_from_slab_middle_A": [{"Te": 0.06}, {"Te": 0.21}]}, "structure": {"cell": {"a": 6.052, "c": 11.97}, "sites": [["Mg", "8d", 0.2935, 0.25, 0.125], ["Te", "4a", 0, 0, 0], ["S", "4b", 0, 0, 0.5]], "relaxed_in": "r²SCAN+rVV10", "starting_structure": "a calculated one from the Alexandria database", "slab": {"atoms": 64, "thickness_A": 21.6, "surface_cell": {"a": 7.36, "b": 11.29, "gamma": 102.2}}}, "ground_state": {"method": "r²SCAN+rVV10", "program": "dft", "energy_above_hull_meV_per_atom": 55, "magnetic_order": "none"}, "notes_on_the_results": {"notes": ["Relaxing forms new Mg–Te bonds of 2.72 Å in place of severed ones.", "It moves Mg atoms by up to 2.5 Å, so the values are of a face that has rearranged, and may no longer end as it was cut.", "The values leave out spin–orbit coupling, which takes the crystal's gap from 3.11 to 3.00 eV, and can move both band edges.", "Another cut of this face gives 0.74 J/m².", "The remaining notes are on the crystal's structure and ground state.", "Learned potentials relaxed some other structures of this formula and put them higher, and DFT didn't calculate them, so one may still be lower."]}, "run_times": {"this_property": ["The learned potential PET-OMat, first guess at the structure, which DFT may not use (8 atoms): 7 s on 4 vCPUs (Intel Xeon).", "The learned potential PET-OMat, screening and relaxations of candidate slabs, 4 runs (at most 128 atoms): from 32 s (1 face) to 5.5 min (13 faces) on 16 vCPUs, summing to 7.7 min.", "r²SCAN+rVV10 relaxation in a fixed cell (24 atoms, 9 k-points, cell with vacuum, 4 steps): 48 s on 4 vCPUs (Intel Xeon 6975P-C).", "r²SCAN+rVV10 single point, 2 runs: 23 s (8 atoms, 54 k-points) and 47 s (24 atoms, 9 k-points, cell with vacuum) on 4 vCPUs.", "r²SCAN+rVV10 relaxation in a fixed cell, 7 runs (cell with vacuum): from 16 s (24 atoms, 9 k-points, 5 steps) to 70 s (64 atoms, 6 k-points, 6 steps) on 16 vCPUs (AMD EPYC), summing to 4.9 min.", "r²SCAN+rVV10 single point, 9 runs (cell with vacuum): from 12 s (24 atoms, 16 k-points) to 47 s (64 atoms, 6 k-points) on 16 vCPUs (AMD EPYC), summing to 4.2 min.", "r²SCAN+rVV10 single point, 6 runs: from 12 s (8 atoms, 80 k-points) to 35 s (48 atoms, 2 k-points, cell with vacuum) on 4 vCPUs, summing to 2.2 min.", "r²SCAN+rVV10 single point with band energies, 4 runs (cell with vacuum): from 36 s (32 atoms, 16 k-points, bands at 16 k-points) to 1.9 min (64 atoms, 6 k-points, bands at 17 k-points) on 16 vCPUs (AMD EPYC), summing to 5.0 min.", "r²SCAN+rVV10 single point with band energies, 2 runs (8 atoms, bands at 1 k-point): 7 s (3×3×3 k-mesh) and 7 s (32 k-points) on 4 vCPUs (AMD EPYC).", "HSE06 single point with band energies (8 atoms, 3×3×3 k-mesh, bands at 2 k-points): 9 s on 16 vCPUs (AMD EPYC).", "HSE06 single point, 4 runs (cell with vacuum): from 27 s (24 atoms, 4 k-points) to 1.9 min (48 atoms, 4 k-points) on 16 vCPUs (AMD EPYC), summing to 3.9 min.", "Together these used 7.2 vCPU-hours.", "These runs were for 4 cuts of its faces together."]}}